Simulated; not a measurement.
{"formula": "Ti3PdN", "space_group": "Imma", "property": "Bader charges", "method": {"name": "r²SCAN, with Bader's analysis of the density", "program": "our DFT code", "known_error": "In our tests on over 100 crystals, our DFT code's and VASP's mean charges of an element differed by 0.01 e in the median, and by about 0.3 e at most, in perchlorates, where our DFT code's match a calculation with all the electrons."}, "notes": ["A Bader charge is not an oxidation state: in a salt it's usually smaller, and in an alloy it also counts how the atoms share the space.", "Our own script averages the atoms' charges, and gives any maximum of the density on a bond between two like atoms of a non-metal or metalloid to those atoms.", "Electrons between the atoms, as in an electride, count as an atom's unless the density has a maximum there."], "values": {"mean_charges_e": {"Ti": 1.43, "Pd": -2.28, "N": -2.01}, "mean_basin_volumes_Å3": {"Ti": 10.2, "Pd": 26.2, "N": 11.4}}, "structure": {"cell": {"a": 5.808, "b": 8.149, "c": 5.778}, "sites": [["Ti", "4e", 0, 0.25, 0.0584], ["Ti", "8g", 0.25, 0.5312, 0.25], ["Pd", "4e", 0, 0.25, 0.5025], ["N", "4a", 0, 0, 0]], "relaxed_in": "r²SCAN", "starting_structure": "a calculated one from the Alexandria database"}, "ground_state": {"method": "r²SCAN", "program": "our DFT code", "energy_above_hull_meV_per_atom": 0, "magnetic_order": "none"}, "run_times": {"this_property": ["Our DFT code, r²SCAN single point with Bader charges (10 atoms, 9×9×9 k-mesh): 34 s on 4 vCPUs (AMD EPYC)."]}}